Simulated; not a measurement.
{"formula": "Sr3Sn2VO9", "space_group": "C2/m", "property": "effective masses", "method": {"name": "r²SCAN+U without spin–orbit coupling or phonons, as the bare bands' conductivity masses, averaged over each edge's carriers at 300 K", "program": "The DFT code and BoltzTraP2 26.3.1"}, "notes": ["A carrier's mass is the harmonic mean over directions.", "The distance to the next band is the least at one k-point, among the states within 0.1 eV of the edge.", "The masses are averaged over magnetic domains.", "The moments are held in their order, which a real crystal may have lost at 300 K. Another order, even of nearly the same energy, can halve or double a heavy mass.", "These masses can depend strongly on the U, and with the same U two codes differed by a quarter in one of our tests. Real carriers in such a crystal may hop as small polarons, which are left out.", "The remaining notes are on the crystal's structure and ground state.", "r²SCAN+U can choose the wrong magnetic order, or give one to a crystal that really has none.", "A U can give moments to a compound with one d electron that really has none, as it does the metal SrVO₃, and VO₂, whose ions really pair.", "With a U, an order of the d orbitals can distort a crystal far more than it really does."], "caution": "Some of these results are doubtful; see the notes after them.", "values": {"electron_mass_mₑ": 4.9, "electron_masses_by_direction_mₑ": {"along a": 2.3, "along b": 6.7, "along c": 31}, "electron_density_of_states_mass_mₑ": 6.4, "effective_density_of_conduction_states_at_300_K_per_cm3": 4.1e+20, "distance_to_the_next_conduction_band_of_its_spin_eV": 0.04, "hole_mass_mₑ": 12, "hole_masses_by_direction_mₑ": {"along b": 6.5, "at 12° from [10−1]": 16, "at 7° from [101]": 40}, "hole_density_of_states_mass_mₑ": 8.8, "effective_density_of_valence_states_at_300_K_per_cm3": 6.6e+20, "distance_to_the_next_valence_band_of_its_spin_eV": 1.03}, "structure": {"cell": {"a": 9.739, "b": 5.679, "c": 6.921, "beta": 91.02}, "sites": [["Sr", "2a", 0, 0, 0], ["Sr", "4i", 0.3349, 0, 0.3351], ["Sn", "4i", 0.3307, 0, 0.827], ["V", "2c", 0, 0, 0.5], ["O", "2b", 0, 0.5, 0], ["O", "4e", 0.25, 0.25, 0], ["O", "4i", 0.145, 0, 0.6765], ["O", "8j", 0.095, 0.2465, 0.3491]], "relaxed_in": "r²SCAN+U (U = 1 eV on V)", "starting_structure": "a calculated one from the Alexandria database"}, "ground_state": {"method": "r²SCAN+U", "program": "dft", "energy_above_hull_meV_per_atom": 50, "magnetic_order": "antiferromagnetic"}, "notes_on_the_results": {"notes": ["The gap of these bands, 1.34 eV, is well under HSE06's, 3.00, but HSE06 can overstate the gaps of such compounds, so either may be the nearer.", "The magnetic cell is twice as large as the crystal's primitive cell. That folds the bands, so the next band can be the same one, brought from another wavevector.", "The remaining notes are on the crystal's structure and ground state.", "The crystal's relaxation began in space group P-3m1 with 15 atoms in the primitive cell, and didn't keep that symmetry."], "on_the_method": {"known_error": "We have no test on magnets or on bands as narrow as its electrons' and holes', whose masses depend strongly on the functional and the U, and whose real carriers often hop as small polarons."}}, "run_times": {"this_property": ["r²SCAN+U single point with band energies, 5 runs (30 atoms, 120 k-points, spin-polarised): from 49 s (bands at 27 k-points) to 2.7 min (bands at 320 k-points) on 16 vCPUs (AMD EPYC), summing to 9.4 min.", "BoltzTraP2, band interpolation and Boltzmann transport (30 atoms, 6 bands, 370 irreducible k-points): 5 s on 4 vCPUs (AMD EPYC).", "Together these used 2.5 vCPU-hours."]}}